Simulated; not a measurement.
{"formula": "VNi2Ru", "space_group": "I-4m2", "property": "magnetic ground state among collinear orders", "method": {"name": "r²SCAN", "program": "dft", "known_error": "On metals of V to Ni other than oxides and halides in our tests, it told rightly whether a magnet has a net moment or is an antiferromagnet in 82 of 96, made strong magnets' net moments 14% too large on average, and gave moments to 13 of 22 that have no magnetic order. Its competing phases and elements may have used any of our builds. Put on one zero, their energies agreed within 0.13 meV per atom in nine of ten, but about one magnetic run in fifty ended in another state."}, "notes": ["The moments are spins alone, and a site's is that within a sphere whose radius is about 0.4 of its atom's shortest bond.", "A label such as Ni1 counts that element's sites, in the structure's order.", "Moments that are too large can reverse the polarisation's sign, as they do in iron.", "In our tests r²SCAN made most magnetic metals' net moments too large, a few by over half. A weak moment can be several times too large, and even a large one may not be real."], "caution": "Some of these results are doubtful; see the notes after them.", "structure": {"cell": {"a": 3.674, "c": 7.049}, "sites": [["V", "2a", 0, 0, 0], ["Ni", "2b", 0, 0, 0.5], ["Ni", "2c", 0, 0.5, 0.25], ["Ru", "2d", 0, 0.5, 0.75]], "relaxed_in": "r²SCAN", "starting_structure": "a calculated one from the Alexandria database"}, "values": {"magnetic_order": "ferrimagnetic", "kind_of_order_is_decided_in_this_method": true, "net_moment_μB_per_formula_unit": 0.79, "magnetisation_T": 0.19, "site_moments_μB": {"V": -0.36, "Ni1": 0.54, "Ni2": 0.33, "Ru": 0.39}, "spin_polarisation_at_fermi_level_percent": -54, "list_of_orders": [{"order": "the ground state's order (spins opposed in all of the Ni2–V pairs at 2.55 Å and none of the Ni1–Ni1 pairs at 3.67 Å)", "energy_meV_per_magnetic_atom": 0}, {"order": "spins opposed in all of the Ni1–Ni1 pairs at 3.67 Å (no moment on V, 0.3 μB on only half of the Ni and no moment on Ru)", "energy_meV_per_magnetic_atom": 7.0}, {"order": "no moments", "energy_meV_per_magnetic_atom": 7.7}]}, "ground_state": {"method": "r²SCAN", "program": "dft", "energy_above_hull_meV_per_atom": 77}, "notes_on_the_results": {"notes": ["By their coarse meshes of k-points, the list's energies can be several meV off.", "The polarisation is averaged over about 0.1 eV, and is negative since it favours the minority spin.", "Spins are opposed in all of the Ni2–V pairs at 2.55 Å and in all of the Ru–V pairs at 2.55 Å. DFT often gives a metal weak moments that the real one lacks, so this one's may not be real.", "This is the lowest state found from 25 collinear starts. The list's distances and energies, per V or Ni or Ru atom, are from rougher runs with fewer k-points, on the structure relaxed from parallel spins. Some spins of a parallel start turned over by themselves, so there is no relaxed parallel state to compare with."]}}